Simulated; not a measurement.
{"formula": "NiCr11S16", "space_group": "P-1", "property": "relaxed structure and formation energy", "method": {"name": "r²SCAN", "program": "dft", "known_error": "On magnetic metals in our tests, it missed measured formation enthalpies by 0.08 eV per atom and volumes by 2% on average. Its competing phases and elements may have used any of our builds. Put on one zero, their energies agreed within 0.13 meV per atom in nine of ten, but about one magnetic run in fifty ended in another state."}, "notes": ["A learned potential took the relaxation's first steps, and DFT finished it. No distortion of lower symmetry was looked for, except any that an order of spins or orbitals brings, so the crystal may be unstable against one.", "The hull is built from a list of measured and predicted phases of these elements, in the same method. Most of those were relaxed by a learned potential and then loosely by DFT, which in a few left the potential's cell as it was.", "In our tests the cohesive energies of 22 transition metals missed by 0.4 eV per atom on average, and a compound carries its elements' errors in proportion.", "The states at the Fermi level are averaged over about 0.1 eV.", "A label such as Cr1 counts that element's sites, in the structure's order.", "Our list of phases has no other structure of this formula, so none was compared.", "The relaxed crystal is itself among the listed phases, one from the Materials Project.", "Without a U, r²SCAN can turn an insulating sulfide or selenide with moments into a metal, as r²SCAN did GaV₄S₈ in our tests, though most such metals had no gap in HSE06 either.", "r²SCAN can give a metal moments that are too large, or that the real one lacks, and can choose the wrong order.", "r²SCAN's large moments on Cr made several metals' volumes over 5% too large in our tests."], "caution": "Some of these results are doubtful; see the notes after them.", "structure": {"cell": {"a": 6.958, "b": 8.177, "c": 8.278, "alpha": 93.2, "beta": 91.05, "gamma": 90.55}, "sites": [["Ni", "1a", 0, 0, 0], ["Cr", "1h", 0.5, 0.5, 0.5], ["Cr", "2i", 0.0107, 0.7499, 0.7325], ["Cr", "2i", 0.2404, 0.0027, 0.5156], ["Cr", "2i", 0.2463, 0.7524, 0.2488], ["Cr", "2i", 0.2591, 0.4898, 0.9817], ["Cr", "2i", 0.4859, 0.7669, 0.767], ["S", "2i", 0.0095, 0.7028, 0.0283], ["S", "2i", 0.0014, 0.7973, 0.4541], ["S", "2i", 0.2409, 0.9613, 0.796], ["S", "2i", 0.2419, 0.0459, 0.2198], ["S", "2i", 0.2556, 0.5498, 0.7055], ["S", "2i", 0.2591, 0.4492, 0.2783], ["S", "2i", 0.4916, 0.7055, 0.0425], ["S", "2i", 0.4933, 0.8003, 0.4694]], "relaxed_in": "r²SCAN", "before_relaxation": {"source": "a calculated one from the Materials Project", "space_group": "P-1", "cell": {"a": 6.943, "b": 8.129, "c": 8.246, "alpha": 93.8, "beta": 91.28, "gamma": 90.55}, "sites": [["Ni", "1a", 0, 0, 0], ["Cr", "1h", 0.5, 0.5, 0.5], ["Cr", "2i", 0.0129, 0.7465, 0.7369], ["Cr", "2i", 0.2383, 0.0102, 0.5205], ["Cr", "2i", 0.2457, 0.7537, 0.246], ["Cr", "2i", 0.2601, 0.4894, 0.9809], ["Cr", "2i", 0.4853, 0.7652, 0.7683], ["S", "2i", 0.0077, 0.7029, 0.0297], ["S", "2i", 0.0082, 0.7947, 0.4569], ["S", "2i", 0.2409, 0.9587, 0.7971], ["S", "2i", 0.242, 0.0484, 0.2215], ["S", "2i", 0.2559, 0.5458, 0.7052], ["S", "2i", 0.2577, 0.4526, 0.2798], ["S", "2i", 0.491, 0.7062, 0.0431], ["S", "2i", 0.4909, 0.7974, 0.4681]]}}, "values": {"formation_energy_eV_per_atom": -0.989, "energy_above_hull_meV_per_atom": 12, "cohesive_energy_eV_per_atom": 4.21, "band_gap_eV": 0.0, "states_at_fermi_level_per_eV_per_atom": 0.21, "unenhanced_sommerfeld_coefficient_mJ_per_K2_per_mol_of_atoms": 0.5, "density_g_per_cm3": 4.04, "volume_Å3_per_atom": 16.79, "magnetic_order": "ferrimagnetic", "kind_of_order_is_decided_in_this_method": false, "net_moment_μB_per_formula_unit": 22.0, "dimensions_of_bonding": 3, "is_polar": false, "nearest_neighbours_Å": {"Cr–S": 2.35, "Ni–S": 2.41}, "neighbours": {"Ni": "6 S (2 at 2.41, 2 at 2.46 and 2 at 2.47 Å) [NiS₆ octahedron]", "Cr1 and Cr4": "6 S at 2.43 to 2.51 Å and 2 Cr at 2.93 to 3.02 Å [CrS₆ octahedron, angles 85 to 94°]", "Cr2": "6 S at 2.36 to 2.50 Å [CrS₆ octahedron, angles 83 to 96°]", "Cr3, Cr5 and Cr6": "6 S at 2.35 to 2.53 Å and 1 Cr at 2.93 to 3.02 Å [CrS₆ octahedron, angles 84 to 98°]", "S1 and S4": "4 Cr at 2.42 to 2.50 Å and 1 Ni at 2.46 to 2.47 Å", "S2, S5 and S7": "4 Cr at 2.36 to 2.45 Å", "S3": "3 Cr (1 at 2.35, 1 at 2.36 and 1 at 2.38 Å) and 1 Ni at 2.41 Å", "S6 and S8": "5 Cr at 2.44 to 2.53 Å"}, "shortest_distances_of_other_pairs_Å": {"Ni–Cr": 2.93}, "lowest_mixture_of_other_formulas": [{"formula": "Cr2S3", "space_group": "R-3", "share_of_atoms": 0.714, "formation_energy_eV_per_atom": -1.044, "structure_is_from": "the Materials Project"}, {"formula": "Cr3S4", "space_group": "C2/m", "share_of_atoms": 0.25, "formation_energy_eV_per_atom": -1.019, "structure_is_from": "the Materials Project"}, {"formula": "Ni", "share_of_atoms": 0.036}], "energy_above_that_mixture_meV_per_atom": 12}, "notes_on_the_results": {"notes": ["Through its 6 S, Ni shares faces with 2 Cr, edges with 2 Cr, and corners with 12 Cr. Through its 6 S, each Cr shares faces with 0 to 1 Ni and 0 to 2 Cr, edges with 0 to 1 Ni and 1 to 6 Cr, and corners with 0 to 2 Ni and 4 to 12 Cr (Cr–S–Cr 127 to 135°).", "The formation energy is relative to ferromagnetic fcc Ni, antiferromagnetic bcc Cr and orthorhombic S₈.", "The magnetic order is undecided, since the lowest states are too close to rank with confidence.", "Its Fermi level lies about 0.6 eV above a gap of about 0.3 eV, with 3 electrons between them for every 28 atoms."]}, "run_times": {"relaxation_and_ground_state": ["The learned potential PET-OMat, first guess at the structure, which DFT may not use (28 atoms): 11 s on 4 vCPUs (AMD EPYC).", "r²SCAN single point, 53 runs (spin-polarised): from 30 s (28 atoms, 96 k-points, light settings) to 3.2 min (28 atoms, 180 k-points) on 16 vCPUs, summing to 51 min.", "r²SCAN relaxation (28 atoms, 90 k-points, spin-polarised, 9 steps): 13 min on 16 vCPUs (AMD EPYC).", "r²SCAN single point, 2 runs (28 atoms, spin-polarised, light settings): 2.7 min (108 k-points) and 4.6 min (96 k-points) on 16 vCPUs (AMD EPYC).", "r²SCAN single point (28 atoms, 180 k-points, spin-polarised): 11 min on 32 vCPUs (Intel Xeon).", "r²SCAN single point, with its SCF unconverged (28 atoms, 180 k-points, spin-polarised): 15 min on 16 vCPUs (AMD EPYC).", "r²SCAN relaxation, 7 runs (spin-polarised): from 98 s (28 atoms, 90 k-points, 5 steps) to 6.2 min (56 atoms, 48 k-points, 16 steps) on 16 vCPUs (AMD EPYC), summing to 20 min.", "r²SCAN single point with band energies, 2 runs (28 atoms, 180 k-points, spin-polarised): 1.8 min (bands at 23 k-points) and 3.3 min (bands at 220 k-points) on 16 vCPUs (AMD EPYC).", "Together these used 36 vCPU-hours."]}}